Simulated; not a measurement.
{"formula": "Ca2CuRh3O8", "space_group": "Cm", "property": "relaxed structure and formation energy", "method": {"name": "r²SCAN", "program": "dft", "known_error": "On oxides and halides in our tests, it missed measured formation enthalpies by 0.07 eV per atom and volumes by 1% on average. Its competing phases and elements may have used any of our builds. Put on one zero, their energies agreed within 0.13 meV per atom in nine of ten, but about one magnetic run in fifty ended in another state."}, "notes": ["A learned potential took the relaxation's first steps, and DFT finished it. No distortion of lower symmetry was looked for, except any that an order of spins or orbitals brings, so the crystal may be unstable against one.", "The hull is built from a list of measured and predicted phases of these elements, in the same method. Most of those were relaxed by a learned potential and then loosely by DFT, which in a few left the potential's cell as it was.", "In our tests the cohesive energies of 22 transition metals missed by 0.4 eV per atom on average, and a compound carries its elements' errors in proportion.", "A label such as Ca1 counts that element's sites, in the structure's order.", "The formation energy is relative to fcc Ca, fcc Cu, fcc Rh and O₂ molecules.", "Our list of phases has no other structure of this formula, so none was compared.", "r²SCAN binds monovalent Cu in oxides too weakly against divalent Cu and the metal, by about 0.1 eV for each Cu atom in our test against measurement. So it makes Cu₂O unstable against CuO and Cu, though the real one is stable.", "Its gap is called direct or indirect in the zone of the magnetic cell, which is twice as large as the crystal's primitive cell and folds its bands.", "The calculation leaves out spin–orbit coupling, which is strong on Rh, and can change or remove the moments, and with them the order and any gap.", "r²SCAN can choose the wrong magnetic order, or give one to a crystal that really has none."], "caution": "Some of these results are doubtful; see the notes after them.", "structure": {"cell": {"a": 10.469, "b": 6.286, "c": 6.589, "beta": 125.25}, "sites": [["Ca", "2a", 0, 0, 0], ["Ca", "2a", 0.3694, 0, 0.1086], ["Cu", "2a", 0.5632, 0, 0.7154], ["Rh", "2a", 0.0025, 0, 0.4966], ["Rh", "4b", 0.2531, 0.2513, 0.4999], ["O", "2a", 0.2424, 0, 0.6918], ["O", "2a", 0.2635, 0, 0.3161], ["O", "2a", 0.738, 0, 0.6872], ["O", "2a", 0.7651, 0, 0.3114], ["O", "4b", 0.0205, 0.2206, 0.2967], ["O", "4b", 0.4952, 0.2788, 0.7114]], "relaxed_in": "r²SCAN", "before_relaxation": {"source": "a calculated one from the Alexandria database", "space_group": "R3m", "cell": {"a": 6.273, "c": 16.226}, "sites": [["Ca", "3a", 0, 0, 0], ["Ca", "3a", 0, 0, 0.3738], ["Cu", "3a", 0, 0, 0.578], ["Rh", "9b", 0.1664, 0.8336, 0.8341], ["O", "3a", 0, 0, 0.2323], ["O", "3a", 0, 0, 0.7723], ["O", "9b", 0.1507, 0.8493, 0.1012], ["O", "9b", 0.1777, 0.8223, 0.5678]]}}, "values": {"formation_energy_eV_per_atom": -1.558, "energy_above_hull_meV_per_atom": 69, "cohesive_energy_eV_per_atom": 4.92, "band_gap_eV": 0.17, "gap_is_direct": false, "least_direct_gap_eV": 0.22, "density_g_per_cm3": 5.44, "volume_Å3_per_atom": 12.65, "magnetic_order": "antiferromagnetic", "kind_of_order_is_decided_in_this_method": true, "net_moment_μB_per_formula_unit": 0.0, "dimensions_of_bonding": 3, "is_polar": true, "nearest_neighbours_Å": {"Cu–O": 1.89, "Rh–O": 2.0, "Ca–O": 2.2}, "neighbours": {"Ca1": "6 O at 2.29 to 2.33 Å [CaO₆ octahedron, angles 73 to 106°]", "Ca2": "4 O (3 at 2.20 and 1 at 2.26 Å) [CaO₄ tetrahedron, angles 96 to 127°]", "Cu": "4 O (2 at 1.89, 1 at 1.94 and 1 at 2.69 Å) [CuO₃ trigonal plane; 2 more O at 3.08 Å]", "Rh1": "6 O at 2.00 to 2.06 Å [RhO₆ octahedron, angles 82 to 99°]", "Rh2": "6 O at 2.00 to 2.08 Å [RhO₆ octahedron, angles 79 to 101°]", "O1": "3 Rh (1 at 2.06 and 2 at 2.07 Å) and 1 Ca at 2.26 Å", "O2": "2 Rh at 2.03 Å, 2 Ca at 2.20 and 2.31 Å and 1 Cu at 2.69 Å", "O3 and O6": "1 Cu at 1.89 to 1.94 Å, 2 Rh at 2.02 to 2.08 Å and 1 Ca at 2.29 to 2.33 Å", "O4": "3 Rh at 2.04 Å", "O5": "2 Rh at 2.00 Å (100° apart) and 2 Ca at 2.20 and 2.30 Å"}, "shortest_distances_of_other_pairs_Å": {"Rh–Rh": 3.05, "Cu–Rh": 3.12, "Ca–Rh": 3.19, "Ca–Cu": 3.28, "Ca–Ca": 3.5}, "lowest_mixture_of_other_formulas": [{"formula": "CaRh2O4", "space_group": "Pnma", "share_of_atoms": 0.5, "formation_energy_eV_per_atom": -1.662, "structure_is_from": "the Materials Project"}, {"formula": "CaRhO3", "space_group": "Cmcm", "share_of_atoms": 0.357, "formation_energy_eV_per_atom": -1.919, "structure_is_from": "the Materials Project"}, {"formula": "CuO", "space_group": "C2/c", "share_of_atoms": 0.143, "formation_energy_eV_per_atom": -0.771, "structure_is_from": "the Materials Project"}], "energy_above_that_mixture_meV_per_atom": 69}, "notes_on_the_results": {"notes": ["The crystal's relaxation began in space group R3m with 14 atoms in the primitive cell, and didn't keep that symmetry.", "Through its 6 O, Ca1 shares edges with 6 Rh, and corners with 3 Ca (Ca–O–Ca 102 to 109°) and 4 Cu. Through its 4 O, Ca2 shares corners with 3 Ca (Ca–O–Ca 102 to 109°), 1 Cu and 9 Rh. Through its 4 O, Cu shares edges with 2 Rh, and corners with 5 Ca and 4 Rh. Through its 6 O, Rh1 shares edges with 2 Ca and 4 Rh, and corners with 3 Ca and 2 Cu. Through its 6 O, Rh2 shares edges with 2 Ca, 1 Cu and 4 Rh, and corners with 3 Ca and 1 Cu.", "Without a U, the gap in r²SCAN of a compound with moments on an open d shell can be several times too narrow."]}, "run_times": {"relaxation_and_ground_state": ["The learned potential PET-MAD, first guess at the structure, which DFT may not use (14 atoms): 14 s on 4 vCPUs (AMD EPYC).", "r²SCAN single point, 5 runs (14 atoms): from 15 s (162 k-points, light settings) to 37 s (162 k-points, spin-polarised, light settings) on 4 vCPUs (AMD EPYC), summing to 2.1 min.", "r²SCAN single point, 11 runs (spin-polarised): from 13 s (28 atoms, 81 k-points, light settings) to 1.8 min (28 atoms, 256 k-points) on 16 vCPUs (AMD EPYC), summing to 6.2 min.", "r²SCAN relaxation, 3 runs (spin-polarised): from 26 s (14 atoms, 6×6×6 k-mesh, 5 steps) to 84 s (28 atoms, 108 k-points, 6 steps) on 16 vCPUs (AMD EPYC), summing to 3.1 min.", "r²SCAN single point with band energies, 3 runs (28 atoms, 256 k-points, spin-polarised): from 74 s (bands at 26 k-points) to 2.6 min (bands at 121 k-points) on 16 vCPUs (AMD EPYC), summing to 5.2 min.", "Together these used 4.0 vCPU-hours."]}}